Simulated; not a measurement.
{"formula": "Ca2ZrWO6", "space_group": "P2_1/c", "property": "refractive index and optical absorption", "method": {"name": "r²SCAN+U by independent particles, moved to HSE06's gap, without excitons, local fields, phonons or spin–orbit coupling", "program": "dft", "known_error": "We have no test on magnets, and in our tests on 54 other crystals with direct gaps over 1.2 eV, it missed the refractive index measured below the gap by 3% on average."}, "notes": ["Those differ slightly, which adds to the error of any difference between the runs, and can by itself fail a check.", "In a magnet one shift for all transitions is crude, and those within an ion's own shell, which colour many such crystals, are missing. If p, d or f levels of W form a band edge, spin–orbit coupling mixes them, which can brighten a weak or forbidden transition, though not one that parity forbids.", "Spin–orbit coupling, which is left out, may change the gap and this spectrum.", "The onsets share the error of HSE06's gap. In our one test on a magnet of a 4d or 5d metal HSE06's gap was about 2 eV wider than the measured one, and in 44 magnetic insulators of 3d metals it missed by 0.7 eV on average.", "The remaining notes are on the crystal's structure and ground state.", "The gap in r²SCAN+U may be too narrow, but a U on Mo or W can also open a gap in a crystal that is really a metal.", "The magnetic orders were compared without spin–orbit coupling, which is strong on W, and can change which is lowest.", "r²SCAN+U can choose the wrong magnetic order, or give one to a crystal that really has none."], "caution": "Some of these results are doubtful; see the notes after them.", "values": {"refractive_index_at_long_wavelengths": 2.24, "electronic_permittivity": 5.01, "refractive_index_at_589_nm": 2.22, "refractive_index_at_589_nm_by_polarisation": {"at 25° from c": 2.14, "at 10° from a": 2.21, "along b": 2.3}, "birefringence_at_long_wavelengths": 0.049, "birefringence_at_589_nm": 0.165, "abbe_number": null, "onset_of_direct_absorption_at_1_per_μm_eV": 1.62, "onset_above_band_gap_eV": 0.25, "onset_of_direct_absorption_at_10_per_μm_eV": 2.92, "direct_absorption_at_589_nm_per_μm": 0.5, "efficiency_of_an_ideal_solar_cell_0.5_μm_thick_by_direct_absorption_percent": 21.5}, "structure": {"cell": {"a": 5.548, "b": 5.719, "c": 9.645, "beta": 125.19}, "sites": [["Ca", "4e", 0.2659, 0.0528, 0.7493], ["Zr", "2a", 0, 0, 0], ["W", "2d", 0.5, 0, 0.5], ["O", "4e", 0.1521, 0.0355, 0.2552], ["O", "4e", 0.2545, 0.7051, 0.0562], ["O", "4e", 0.3591, 0.2092, 0.0541]], "relaxed_in": "r²SCAN+U (U = 3 eV on W)", "starting_structure": "a guess, made by putting other elements into a known structure and scaling its cell"}, "ground_state": {"method": "r²SCAN+U", "program": "dft", "energy_above_hull_meV_per_atom": 57, "magnetic_order": "antiferromagnetic"}, "notes_on_the_results": {"notes": ["Every transition is moved down by 0.26 eV, which makes the least direct gap 1.52 eV, as in HSE06. The band gap in HSE06 is 1.38 eV, and without phonons nothing is absorbed between the two.", "The transition across r²SCAN+U's least direct gap is weak: its Kane energy 2|p|²/m is 0.02 eV, as a mean over polarisations. No transition at that point up to 3.0 eV higher has a mean Kane energy of 1 eV.", "The polarisations' onsets lie close together: their spread, from where one reaches 1 per μm to where all do, is 0.07 eV.", "Up to 9 eV, the mean ε₂, smoothed, has peaks of 1.1 at 1.9 eV, 1.7 at 3.0 eV, 5.9 at 6.2 eV and 5.8 at 8.3 eV.", "Light of 589 nm lies above the direct gap, so the index there is the real part of a complex one, which we haven't tested and which can change fast with the wavelength. The mean index rises by 0.0820 from 656 to 486 nm, for an Abbe number of 14.9, which doesn't count, since the crystal absorbs at or near those wavelengths.", "Sunlight (AM1.5G) offers 33.8 mA/cm² above the band gap of 1.38 eV, of which a film 500 nm thick on a mirror, with no reflection at its front, absorbs 21.8 by direct transitions. With only the radiative loss of a perfect absorber with that gap, a film's efficiency would be 21.5%.", "HSE06 can hold up moments and open a false gap in a compound of a 4d or 5d metal that is really a metal, as many ruthenates and molybdates are.", "The remaining notes are on the crystal's structure and ground state.", "The lowest calculated mixture of competing phases rests on the fitted energy of W, with which that metal's compounds are usually off by 0.1 eV for each of its atoms, and seldom by over 0.3. Alloys and other metal-rich compounds of W are left out in r²SCAN+U, and one of them might lower the mixture."]}, "run_times": {"this_property": ["HSE06 single point with band energies (40 atoms, 18 k-points, bands at 8 k-points, spin-polarised): 3.5 min on 32 vCPUs (AMD EPYC).", "PBEsol+U single point, 2 runs (40 atoms, 6 k-points, spin-polarised): 19 s to 2.2 min each on 4 vCPUs (AMD EPYC).", "PBEsol+U search for the lowest filling of the orbitals (40 atoms, 6 k-points, spin-polarised, light settings): 4.3 min on 4 vCPUs (AMD EPYC).", "HSE06 single point with band energies (40 atoms, 18 k-points, bands at 8 k-points, spin-polarised): 12 min on 32 vCPUs (AMD EPYC).", "r²SCAN+U single point with independent-particle optics, 2 runs (40 atoms, 96 k-points, spin-polarised): 6.5 min (1 k-point for the optics, 135 empty bands) and 1.8 h (191 empty bands) on 16 vCPUs (AMD EPYC).", "Together these used 39 vCPU-hours."]}}